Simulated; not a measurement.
{"formula": "ScPt3", "space_group": "Pm-3m", "property": "vacancy", "of": {"defect": "Sc vacancy", "charge": 0}, "method": {"name": "r²SCAN supercell, relaxed in a fixed cell", "program": "dft", "known_error": "In 25 pure metals the vacancy's energy was 0.3 eV from the measured one on average and up to 1.1 eV off; no alloy or metallic compound was checked, and of magnetic compounds only two oxides, whose O vacancies were 0.3 and 0.9 eV too high."}, "notes": ["It is in a supercell of 48 atoms that repeats every 9.7 Å.", "In the compound the chemical potential of Sc is at most its element's, and wherever it is lower, the vacancy costs less by as much.", "The values leave out spin–orbit coupling."], "values": {"formation_energy_with_its_atom_put_in_its_element_eV": 5.47, "the_same_with_no_atom_moved_eV": 5.57, "element_as": "hcp Sc (space group P6_3/mmc, ferromagnetic in r²SCAN, unlike the real metal; the moments lower that metal by about 40 meV per Sc atom)", "change_of_net_moment_muB": 0.0}, "structure": {"cell": {"a": 3.978}, "sites": [["Sc", "1a", 0, 0, 0], ["Pt", "3c", 0, 0.5, 0.5]], "relaxed_in": "r²SCAN", "starting_structure": "a measured one from the Crystallography Open Database"}, "ground_state": {"method": "r²SCAN", "program": "dft", "energy_above_hull_meV_per_atom": 0, "magnetic_order": "none"}, "notes_on_the_results": {"notes": ["Relaxing moves the nearest atoms: 12 Pt by 0.04 Å inwards.", "A learned potential (PET-OMat) gave DFT its first guess, and found no other low minimum by pushing the atoms around this vacancy."]}, "run_times": {"this_property": ["The learned potential PET-OMat, relaxations of a supercell with a vacancy (47 atoms, 1 defect position): 19 s on 16 vCPUs (AMD EPYC).", "r²SCAN relaxation in a fixed cell, 2 runs (3×3×3 k-mesh, 4 steps): 19 s (48 atoms) and 25 s (47 atoms) on 16 vCPUs (AMD EPYC).", "r²SCAN single point, 2 runs (47 atoms): 48 s (3×3×3 k-mesh, spin-polarised) and 1.7 min (192 k-points) on 16 vCPUs (AMD EPYC).", "r²SCAN single point, 4 runs: from 10 s (4 atoms, 324 k-points) to 3.0 min (47 atoms, 3×3×3 k-mesh, spin-polarised) on 4 vCPUs, summing to 4.3 min.", "Together these used 74 vCPU-minutes.", "Its runs, timed or not, include those on the perfect crystal, but not any shared ones behind its element's energy."]}}